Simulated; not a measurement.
{"formula": "Pt3Ag", "space_group": "Pm-3m", "property": "phonon spectrum", "method": {"name": "harmonic phonons by finite displacements in r²SCAN", "program": "The DFT code for the forces and phonopy 4.13 for the interpolation, with our own scripts for the force constants and sums", "known_error": "In our tests on crystals that r²SCAN makes metals without moments, the entropy at 298 K was typically 2% from the measured one and at worst 13% too low (13 crystals), the highest optical frequency at Γ, without any longitudinal shift, typically 4% and at worst 14% (14), and the zone's boundary wasn't tested."}, "notes": ["The force constants are from frozen waves at 5 distinct wavevectors, on a superlattice that is at least 11 Å across.", "The electrons are smeared by 0.15 eV, which weakens any anomaly that comes from the Fermi surface.", "The sums over the modes are given whether or not the crystal survives to each temperature, and leave out anharmonicity, thermal expansion and the electrons' part.", "The k-points can move a metal's low modes far: in our tests a denser mesh raised one by half in one metal, and made a large imaginary one real in another.", "An instability that the Fermi surface causes between the calculated wavevectors could be missed, as could a weak one to a uniform strain.", "The Debye temperature is that of a Debye spectrum with the same mean frequency, and can lie far from the usual one, which rests on the sound waves.", "The dispersion's lines are in the reciprocal axes of the conventional cell, and run from Γ up to the wave that doubles the primitive cell. A point with * is interpolated, which is least sure for the lowest branches, and can make a real mode imaginary.", "The values leave out spin–orbit coupling.", "The remaining notes are on the crystal's structure and ground state.", "A real form can lie above another if it is made at high pressure or temperature. DFT can also misrank two forms, as r²SCAN puts rutile above anatase, and hcp Co above bcc."], "caution": "The crystal's structure or ground state is in some doubt; see the notes after the results.", "structure": {"cell": {"a": 3.968}, "sites": [["Pt", "3c", 0, 0.5, 0.5], ["Ag", "1a", 0, 0, 0]], "relaxed_in": "r²SCAN", "starting_structure": "a calculated one from the Materials Project"}, "values": {"has_imaginary_modes": false, "highest_frequency_cm-1": 205, "optical_frequencies_at_gamma_cm-1": [120, 120, 120, 125, 125, 125, 198, 198, 198], "frequencies_at_zone_boundary_cm-1": {"X": [72, 72, 79, 79, 108, 111, 125, 142, 142, 168, 177, 177], "M": [75, 81, 81, 92, 100, 107, 107, 144, 150, 159, 187, 187], "R": [79, 79, 79, 81, 81, 99, 99, 99, 178, 205, 205, 205]}, "dispersion_cm-1": {"(ζ, 0, 0)": {"ζ = 0": [0, 0, 0, 120, 120, 120, 125, 125, 125, 198, 198, 198], "ζ = 1/8*": [17, 17, 37, 118, 118, 118, 124, 126, 126, 195, 195, 195], "ζ = 1/4*": [35, 35, 72, 109, 109, 114, 123, 131, 131, 187, 189, 189], "ζ = 3/8*": [55, 55, 95, 95, 100, 110, 123, 138, 138, 175, 181, 181], "ζ = 1/2": [72, 72, 79, 79, 108, 111, 125, 142, 142, 168, 177, 177]}, "(ζ, ζ, 0)": {"ζ = 0": [0, 0, 0, 120, 120, 120, 125, 125, 125, 198, 198, 198], "ζ = 1/8*": [16, 24, 55, 116, 117, 118, 120, 124, 130, 190, 193, 195], "ζ = 1/4*": [37, 51, 99, 102, 109, 111, 113, 123, 145, 177, 181, 191], "ζ = 3/8*": [59, 79, 89, 90, 100, 109, 117, 134, 149, 166, 180, 188], "ζ = 1/2": [75, 81, 81, 92, 100, 107, 107, 144, 150, 159, 187, 187]}, "(ζ, ζ, ζ)": {"ζ = 0": [0, 0, 0, 120, 120, 120, 125, 125, 125, 198, 198, 198], "ζ = 1/8*": [24, 24, 67, 115, 116, 116, 120, 120, 134, 186, 194, 194], "ζ = 1/4": [51, 51, 102, 102, 106, 111, 111, 113, 158, 164, 192, 192], "ζ = 3/8*": [73, 73, 86, 86, 97, 100, 101, 101, 168, 193, 200, 200], "ζ = 1/2": [79, 79, 79, 81, 81, 99, 99, 99, 178, 205, 205, 205]}}, "density_of_states": {"bin_width_cm-1": 20, "percent_of_modes": [0, 2, 5, 9, 18, 23, 10, 6, 9, 17, 1]}, "mean_frequency_cm-1": 121, "mean_frequency_by_element_cm-1": {"Pt": 109, "Ag": 156}, "debye_temperature_of_the_mean_frequency_K": 232, "widest_gap_cm-1": 0, "zero_point_energy_meV_per_atom": 22.5, "vibrational_free_energy_meV_per_atom": {"50 K": 22, "100 K": 16, "200 K": -9, "298 K": -46, "600 K": -204, "1000 K": -472}, "vibrational_entropy_J_per_K_mol_atoms": {"50 K": 5.7, "100 K": 16.3, "200 K": 31.3, "298 K": 40.7, "600 K": 57.9, "1000 K": 70.6}, "isochoric_heat_capacity_J_per_K_mol_atoms": {"50 K": 10.8, "100 K": 19.2, "200 K": 23.3, "298 K": 24.2, "600 K": 24.7, "1000 K": 24.9}, "isochoric_specific_heat_at_298_K_J_per_g_K": 0.139, "mean_on_site_force_constant_N_per_m": {"Pt": 154, "Ag": 168}, "rms_displacement_along_one_axis_at_298_K_Å": {"Pt": 0.077, "Ag": 0.077}, "rms_displacement_along_one_axis_at_0_K_Å": {"Pt": 0.031, "Ag": 0.034}}, "ground_state": {"method": "r²SCAN", "program": "dft", "energy_above_hull_meV_per_atom": 44, "magnetic_order": "none"}, "notes_on_the_results": {"notes": ["The zone's boundary is listed only where a wave doubles the cell. The softest mode there has 100% of its kinetic energy on Pt, and moves the atoms mostly across the wavevector. Pt moves furthest.", "The spectrum has no gap wider than 6 cm⁻¹.", "The remaining notes are on the crystal's structure and ground state.", "Another structure of this formula, one from Alexandria in space group R-3m, lies 16 meV per atom below the crystal."]}, "run_times": {"this_property": ["r²SCAN single point (4 atoms, 2,000 k-points): 6 s on 4 vCPUs (AMD EPYC).", "r²SCAN single point, 8 runs: from 15 s (4 atoms, 2,000 k-points) to 83 s (16 atoms, 500 k-points) on 16 vCPUs, summing to 5.6 min.", "phonopy, phonon spectrum and thermal properties from given force constants (4 atoms): 2 s on 4 vCPUs (AMD EPYC).", "phonopy, phonon density of states from given force constants (4 atoms): 2 s on 4 vCPUs (AMD EPYC).", "phonopy, phonon dispersion from given force constants (4 atoms): 2 s on 4 vCPUs (AMD EPYC).", "Together these used 90 vCPU-minutes."]}}